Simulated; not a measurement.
{"formula": "MnCo2Ni8", "space_group": "C2/m", "property": "magnetocrystalline anisotropy and orbital moments", "method": {"name": "r²SCAN with spin–orbit coupling, in the projected form, by second variation, summed by tetrahedra, without the spins' canting", "program": "dft", "known_error": "On 20 ferromagnetic metals in our tests, given their measured structures and orders, it had the measured easy direction for 16 and the anisotropy constant within a factor of two for 10, but another order can reverse its sign. r²SCAN has no unique form for spins that can tilt. On 60 random magnets with small cells, in the DFT code but with smearing, older PAW data and coarser k-meshes, the spin–orbit part in its multicollinear form, which we trust less, differed from the projected form's by a median of 21%, and had the other sign for 6."}, "notes": ["The anisotropy field is 2K/M, the magnetic hardness is √(K/μ₀M²), and the bound on the energy product is for a coercivity as large as that field.", "The anisotropy is for 0 K, and includes the dipolar energy. We haven't tested the orbital moments against measurements.", "An element's sites are numbered as they come in the structure.", "The remaining notes are on the crystal's structure and ground state.", "r²SCAN puts the magnetic metals Cr, Fe and Co too low in energy beside many of their compounds, so one that has been made can seem unstable, most of all where that element is among its competing phases.", "r²SCAN can give a metal moments that are too large, or that the real one lacks, and can choose the wrong order."], "structure": {"cell": {"a": 12.678, "b": 3.523, "c": 5.498, "beta": 104.48}, "sites": [["Mn", "2a", 0, 0, 0], ["Co", "4i", 0.2715, 0, 0.3654], ["Ni", "4i", 0.0916, 0, 0.4562], ["Ni", "4i", 0.1837, 0, 0.9103], ["Ni", "4i", 0.3625, 0, 0.8136], ["Ni", "4i", 0.4517, 0, 0.2775]], "relaxed_in": "r²SCAN", "starting_structure": "a calculated one from the Alexandria database"}, "values": {"anisotropy_constant_MJ_per_m3": 0.34, "anisotropy_energy_meV_per_magnetic_atom": 0.023, "easy_axis": "b", "hard_axis": "[0.06 0 1]", "direction_is_clear_of_the_k_point_error": true, "anisotropy_field_T": 0.67, "magnetic_hardness_parameter": 0.51, "bound_on_the_energy_product_kJ_per_m3": 329, "spin_magnetisation_T": 1.29, "orbital_moments_μB": {"spins along b": {"Mn": 0.017, "Co": 0.081, "Ni1": 0.047, "Ni2": 0.047, "Ni3": 0.044, "Ni4": 0.046}, "spins along [1 0 0.28]": {"Mn": 0.016, "Co": 0.084, "Ni1": 0.047, "Ni2": 0.049, "Ni3": 0.044, "Ni4": 0.046}}}, "ground_state": {"method": "r²SCAN", "program": "dft", "energy_above_hull_meV_per_atom": 24, "magnetic_order": "ferromagnetic"}, "notes_on_the_results": {"notes": ["Spin–orbit coupling is added to the collinear state by second variation. In r²SCAN the spin moments within atomic spheres are Mn 3.52, Co 2.05, Ni1 0.77, Ni2 0.79, Ni3 0.79, Ni4 0.78 μB. The magnetic atoms are taken to be those of Mn, Co, Ni1, Ni2, Ni3 and Ni4.", "The easiest direction is b. Spins along [1 0 0.28] cost 0.0232 meV per magnetic atom more, and along [0.06 0 1], the hardest, 0.0345. The barrier between the first two is K = 0.344 MJ/m³, to within about 0.032 from the k-points and how they are summed.", "In meV per magnetic atom, the energy along [1 0 0.28] less that along b is made of +0.0170 from spin–orbit coupling in second variation with smearing, +0.0044 from removing the smearing and +0.0019 from the dipolar fields between the atoms (without a sample's shape). Half the change in each element's spin–orbit energy is Mn +0.0024, Co −0.0140, Ni +0.0283. That splits what two elements cause together equally between them, and would add up to the first part if second order were exact.", "Orbital moments are means over a site's atoms, projected on orthogonalised (Löwdin) atomic orbitals, in second variation, and positive where parallel to the atom's spin.", "The dipolar part is summed over the spin density of the run without spin–orbit coupling. It leaves out each atom's field on itself, taking an atom to be all the points that lie nearest to it.", "In its projected form, r²SCAN sees the spin density only along the direction that is being tested, so a tilt of the spins away from that direction has no exchange field. Symmetry lets the spins cant when they lie along some of these directions. The projected form leaves out the energy of that canting, which can exceed the whole anisotropy, and reverse its sign.", "The finest k-mesh has 3,240 points. The directions' energies are summed on it by tetrahedra, which have no smearing but converge more slowly with the k-mesh. The density, the spin and orbital moments and the elements' shares have a Gaussian smearing of 0.1 eV. The PAW data and the cutoff, of 561 eV, are the defaults of the DFT code."]}, "run_times": {"this_property": ["r²SCAN single point (11 atoms, 405 k-points, spin-polarised): 70 s on 8 vCPUs (Intel Xeon).", "NumPy and SciPy, dipolar sum over the spin density: 10 s on 8 vCPUs (Intel Xeon).", "r²SCAN single point with force-theorem magnetic anisotropy, continued from the converged state (11 atoms, 405 k-points, 3,240-point k-mesh for the non-self-consistent bands, spin-polarised): 13 min on 8 vCPUs (Intel Xeon).", "Together these used 1.9 vCPU-hours."]}}